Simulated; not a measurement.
{"formula": "CaS3O10", "space_group": "P2_1/c", "property": "point defect", "of": {"defect": "Cl on O's site", "site": ["O", "4e", 0.1646, 0.1045, 0.3511]}, "method": {"name": "r²SCAN supercell at one k-point, searched from several starting structures in PBEsol, corrected for its size, and set against HSE06's band edges", "program": "VASP 6.6.1, with our DFT code for the band edges and the permittivity, and pydefect 0.10.1 for the correction"}, "notes": ["Only the nearest neighbours are listed, so longer bonds may be left out.", "The remaining notes are on the crystal's structure and ground state.", "The gap in r²SCAN is typically 20 to 30% too narrow, by our tests."], "caution": "Some of these results are doubtful; see the notes after them.", "values": {"stable_charges": null, "transition_levels": null, "formation_energy_with_fermi_level_at_valence_band_top_eV": null, "formation_energy_with_fermi_level_in_mid_gap_eV": null}, "structure": {"cell": {"a": 8.425, "b": 9.075, "c": 12.935, "beta": 128.83}, "sites": [["Ca", "4e", 0.2259, 0.2253, 0.0228], ["S", "4e", 0.0556, 0.0763, 0.2128], ["S", "4e", 0.2961, 0.612, 0.1388], ["S", "4e", 0.3533, 0.6645, 0.502], ["O", "4e", 0.0078, 0.5759, 0.6728], ["O", "4e", 0.0918, 0.6552, 0.0795], ["O", "4e", 0.1182, 0.1609, 0.1497], ["O", "4e", 0.1646, 0.1045, 0.3511], ["O", "4e", 0.1784, 0.6497, 0.3488], ["O", "4e", 0.3196, 0.5644, 0.5716], ["O", "4e", 0.328, 0.0423, 0.6338], ["O", "4e", 0.3299, 0.6721, 0.0273], ["O", "4e", 0.4526, 0.6863, 0.26], ["O", "4e", 0.4608, 0.1578, 0.9793]], "relaxed_in": "r²SCAN", "starting_structure": "a calculated one from the Materials Project"}, "ground_state": {"method": "r²SCAN", "program": "our DFT code", "energy_above_hull_meV_per_atom": 0, "magnetic_order": "none"}, "notes_on_the_results": {"notes": ["Charges from +1 to −3 were calculated, in a supercell of 112 atoms whose images lie 12.4 Å apart. There, at one mean-value k-point, away from Γ, VASP relaxed 20 defect structures with PBEsol, and then, with r²SCAN, the best at each charge that the defect held. A relaxation stops, often at its first step in the second functional, once it is predicted to gain under 4 meV more in the first or 8 meV in the second, and that gain is counted. One that runs out of steps may have up to 50 meV left. The size correction (after Kumagai and Oba) uses a static permittivity of 5.3 to 6.1 by axis. Of three sites it is on the one that is lowest at a charge of +1, by 0.32 and 0.40 eV in PBEsol. Its other charges were started only there, and on another site its levels may differ. Of the ten sites that O has, only three were calculated.", "The band edges are HSE06's, by our DFT code, 7.3 eV apart. Aligned by the mean electrostatic potential, HSE06's valence-band top lies 0.86 eV below r²SCAN's, and its conduction-band bottom 0.53 eV above r²SCAN's, whose gap is 5.89 eV with the supercell's settings. Unless it is said below, a deep level stays put while those edges move, so its depth changes by that edge's shift.", "The defect's levels aren't settled, since at a charge of −1 and −2 a run didn't finish or didn't settle, and at a charge of −3 the whole cell rearranged. Started from the same rearrangement, the perfect supercell gains nothing that matters in PBEsol, so the rearrangement is the defect's own, and reaches too far for this cell.", "The study goes on without counting those runs of the defect, so none of the numbers below is settled. As the Fermi level rises through the gap, the defect's charge goes from +1 to 0, then −1, then −2, then −3. (+1/0) isn't settled: it comes out 2.49 eV above the valence-band top and 4.79 eV below the conduction-band bottom, but would move towards the trapped hole's level by as much as that one is too deep. The crossing (+1/−1) doesn't depend on that, and lies 2.78 eV above the valence-band top. (0/−1) lies 3.07 eV above the valence-band top and 4.21 eV below the conduction-band bottom: its hole traps itself on and around one S (one with 1 Cl and 2 O neighbours). That comes from the closed shell's own orbital, counted from the band edge, which avoids the self-interaction that spreads such a carrier. This level moves with that edge, so HSE06's shift is no part of its depth. In our tests a carrier that spreads this far over its neighbours came out 0.2 to 0.3 eV too deep in a cell of the usual size. (−1/−2) lies 5.00 eV above the valence-band top and 2.28 eV below the conduction-band bottom. (−2/−3) lies 5.88 eV above the valence-band top and 1.40 eV below the conduction-band bottom.", "At a charge of +1, it has 1 S at 1.97 Å, where O had 1 S at 1.43 Å, and lies 0.6 Å off the site. At a charge of −1, it has 1 S at 2.25 Å and 1 Ca at 2.69 Å, where O had 1 S at 1.43 Å and 1 Ca at 2.48 Å, and lies 0.6 Å off the site, and one S atom has moved 1.3 Å off its site. At a charge of −2, with one unpaired electron and 91% of the atoms' spin on one S and three O, it has 1 S at 2.25 Å and 1 Ca at 2.69 Å, where O had 1 S at 1.43 Å and 1 Ca at 2.48 Å, and lies 0.5 Å off the site, and one S atom has moved 1.4 Å off its site. At a charge of −3, it has 1 S at 2.25 Å and 1 Ca at 2.76 Å, where O had 1 S at 1.43 Å and 1 Ca at 2.48 Å, and lies 0.9 Å off the site, and one O atom has moved 1.4 Å away from the defect's site. At a charge of 0 the defect has the trapped hole. 31% of its orbital is on one S, with 43% in all on two O and 21% on one Cl nearby. The S's 2 bonds to O, of 1.46 Å, shorten by 0.03 Å, and its bond to Cl, of 2.25 Å, shortens by 0.25 Å. The S moves 0.24 Å relative to those neighbours.", "Formation energy, not settled: 1.51 eV with the Fermi level in mid-gap (−0.42 eV at the valence-band top and −5.81 eV at the conduction-band bottom), under the conditions of growth that favour the defect most, with chemical potentials, counted from the elements at 0 K, of −1.20 eV for Cl and −1.58 eV for O, in equilibrium with Cl₂ gas at 1000 K and 1 bar, elemental S and solid CaS₂O₇ (structure by analogy). Where the energy is below zero, the defect would form until it had moved the Fermi level.", "At a charge of 0 the defect can capture an electron from the conduction-band bottom, which frees 4.21 eV. Its luminescence isn't settled, since its levels aren't, so these numbers are only for information. The atoms then move, by 3.0 amu^½ Å in mass-weighted distance, and give 1.60 eV to phonons, so the emission peaks at 2.60 eV. Of that relaxation, 0.41 eV is the correction for the cell's size, mostly for the ions' polarisation beyond it. The motion and its forces are only those within the cell. By the forces that set off that motion, the phonons' mean energy is 79 meV, and so the Huang–Rhys factor is 20. That makes the band 0.84 eV wide at half its height in the cold, and 0.88 eV at 300 K. The two states' parabolas cross 1.1 eV up, which is the classical barrier to capture without light. Any error in HSE06's gap passes into these energies.", "At a charge of −1, −2 and −3 at least one starting structure didn't settle, or rearranged the whole cell, and is left out.", "These further numbers aren't settled. Another state at a charge of −3 isn't counted, since the whole cell rearranged. If it is counted, then by r²SCAN's own states, at +1, 0, −1, −2 and −3, without the trapped one, (−1/−3) lies 2.45 eV below the conduction-band bottom."], "on_the_method": {"known_error": "Twenty donors' levels were 0.15 eV from measured ones on average, but the seven deeper than 0.1 eV were 0.4 off and the worst 1.4; formation energies were 0.5 eV off for Schottky and Frenkel pairs, nearly all in halides, and a like calculation of neutral oxygen vacancies was 0.8 eV off."}}, "run_times": {"this_property": ["Our DFT code, r²SCAN single point (56 atoms, 12 k-points): 20 s on 4 vCPUs (Intel Xeon 6975P-C).", "Our DFT code, HSE06 single point with band energies (56 atoms, 8 k-points, bands at 1 k-point): 3.1 min on 32 vCPUs (AMD EPYC).", "Our DFT code, r²SCAN single point with band energies (56 atoms, 36 k-points, bands at 4 k-points): 16 s on 16 vCPUs (AMD EPYC).", "Our DFT code, r²SCAN DFPT Γ-point phonons, permittivity and Born charges with their ground state (56 atoms, 12 k-points, further k-points of its own for the field's response): 3.6 min on 16 vCPUs (AMD EPYC).", "pydefect, finite-size charge corrections, 24 runs: 1 to 4 s each on 4 vCPUs (AMD EPYC), summing to 62 s.", "Its runs, timed or not, include those on the perfect crystal, and any on an element, but not those behind its hull of competing phases."]}}